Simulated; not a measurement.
{"formula": "C12H12Na2O14Rb2", "space_group": "P-1", "property": "band gap", "method": {"name": "HSE06, without phonons or spin–orbit coupling, but for the values that name the coupling", "program": "dft"}, "notes": ["HSE06's band edges were sought on its k-mesh, at points where the ground state's bands lie at or near their edges, and where its own levels pointed to a narrower gap. So a place that symmetry doesn't fix is usually taken from those bands, and is only rough.", "Coordinates of k are in the reciprocal axes of the conventional cell."], "values": {"band_gap_eV": 6.48, "gap_type": "indirect", "valence_top_at": "Γ", "conduction_bottom_at": "zone-boundary point k = (0.5, 0.5, 0.5)", "least_direct_gap_eV": 6.52, "least_direct_gap_at": "near k = (0.28, 0.4, 0.4)", "band_gap_with_spin_orbit_eV": 6.48}, "structure": {"cell": {"a": 5.831, "b": 8.362, "c": 10.181, "alpha": 71.95, "beta": 78.24, "gamma": 73.01}, "sites": [["Rb", "2i", 0.2075, 0.2128, 0.7092], ["Na", "2i", 0.2633, 0.8791, 0.5614], ["H", "1a", 0, 0, 0], ["H", "1h", 0.5, 0.5, 0.5], ["H", "2i", 0.0892, 0.604, 0.6677], ["H", "2i", 0.1992, 0.3823, 0.0041], ["H", "2i", 0.4148, 0.643, 0.8211], ["H", "2i", 0.4297, 0.204, 0.0723], ["H", "2i", 0.3734, 0.5481, 0.1003], ["C", "2i", 0.087, 0.1501, 0.1082], ["C", "2i", 0.2142, 0.3404, 0.2222], ["C", "2i", 0.2456, 0.1871, 0.354], ["C", "2i", 0.2417, 0.2725, 0.0954], ["C", "2i", 0.4056, 0.5251, 0.3087], ["C", "2i", 0.4068, 0.4434, 0.1952], ["O", "2i", -0.0195, 0.4526, 0.24], ["O", "2i", 0.0539, 0.8921, 0.7862], ["O", "2i", 0.079, 0.1931, 0.4548], ["O", "2i", 0.119, 0.0966, -0.0016], ["O", "2i", 0.3307, 0.6824, 0.2938], ["O", "2i", 0.4326, 0.0665, 0.3533], ["O", "2i", 0.496, 0.4176, 0.4209]], "relaxed_in": "r²SCAN+rVV10", "starting_structure": "a measured one from the Crystallography Open Database"}, "ground_state": {"method": "r²SCAN+rVV10", "program": "dft", "energy_above_hull_meV_per_atom": 122, "band_gap_eV": 5.14, "magnetic_order": "none"}, "notes_on_the_results": {"notes": ["Spin–orbit coupling doesn't change the gap in r²SCAN on this structure, and so is taken not to change HSE06's."], "on_the_method": {"known_error": "In our tests on 19 crystals other than halides to which it gave over 6 eV, HSE06 missed the measured gap, mostly an edge of absorption, by 0.65 eV on average, and was usually too narrow."}}, "run_times": {"this_property": ["HSE06 single point with band energies (42 atoms, 18 k-points, bands at 11 k-points): 51 s on 16 vCPUs (AMD EPYC).", "r²SCAN single point, 2 runs (42 atoms): 6 s (24 k-points) and 17 s (96 k-points) on 16 vCPUs (AMD EPYC).", "r²SCAN single point with band energies, 3 runs (42 atoms, 24 k-points): from 10 s (bands at 15 k-points) to 22 s (bands at 82 k-points) on 16 vCPUs (AMD EPYC), summing to 51 s.", "r²SCAN+SOC single point with band energies (42 atoms, 24 k-points, with a search for the band edges over many further k-points): 32 s on 16 vCPUs (AMD EPYC).", "Together these used 42 vCPU-minutes.", "Of these, the runs added for a study of the band edges with spin–orbit coupling (methods run: r²SCAN, r²SCAN+SOC) used 28 vCPU-minutes.", "A calculation may also rest on runs that weren't added for it."]}}